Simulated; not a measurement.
{"formula": "LaSb2", "space_group": "Cmce", "property": "surface energy and work function", "of": {"face": "(1 1 0)", "termination": "LaSb2, with LaSb2 at 1.08 Å beneath it as cut"}, "method": {"name": "r²SCAN+rVV10 on a slab", "program": "dft", "known_error": "In our r²SCAN tests, work functions were 0.2 eV too low on average and up to 0.7 (37 faces of 16 crystals), and five elements' mean surface energies within 21% of measurement; compounds' are untested."}, "notes": ["The surface stress is rough: in our test on one face of a metal, it went from 0.8 to 1.9 N/m with the mesh and the thickness.", "The cut breaks 14.4 La–Sb (3.20 to 3.48 Å) and 6.0 Sb–Sb (2.82 to 3.16 Å) bonds per nm², for the two new faces together.", "The slab is bare and stoichiometric. A learned potential (PET-OMat) chose its cut and starting positions, from which r²SCAN+rVV10 relaxed it, with its middle held. A reconstruction may have been missed, and no other thickness was tried.", "The values leave out spin–orbit coupling."], "caution": "Some of these results are doubtful; see the notes after them.", "values": {"surface_energy_J_per_m2": 0.88, "work_function_eV": 3.59, "tensile_surface_stress_averaged_over_directions_N_per_m": 0.6, "outer_atoms_move_out_from_slab_middle_A": {"La": -0.21, "Sb": {"least": -0.5, "greatest": -0.07}}}, "structure": {"cell": {"a": 6.328, "b": 6.208, "c": 18.738}, "sites": [["La", "8f", 0, 0.1346, 0.1099], ["Sb", "8e", 0.25, 0.3696, 0.25], ["Sb", "8f", 0, 0.1295, 0.4383]], "relaxed_in": "r²SCAN+rVV10", "starting_structure": "a calculated one from the Materials Project", "slab": {"atoms": 36, "thickness_A": 13.3, "surface_cell": {"a": 4.43, "b": 18.74, "gamma": 90.0}}}, "ground_state": {"method": "r²SCAN+rVV10", "program": "dft", "energy_above_hull_meV_per_atom": 0, "magnetic_order": "none"}, "notes_on_the_results": {"notes": ["Relaxing forms new Sb–Sb bonds of 2.89 Å in place of severed ones.", "It moves Sb atoms by up to 1.3 Å, so the values are of a face that has rearranged, and may no longer end as it was cut.", "Another cut of this face gives 0.92 J/m²."]}, "run_times": {"this_property": ["The learned potential PET-OMat, first guess at the structure, which DFT may not use (12 atoms): 8 s on 4 vCPUs (Intel Xeon).", "The learned potential PET-OMat, screening and relaxations of candidate slabs, 3 runs (at most 112 atoms): from 22 s (1 face) to 6.5 min (14 faces) on 16 vCPUs, summing to 8.2 min.", "r²SCAN+rVV10 relaxation in a fixed cell, 4 runs (cell with vacuum): from 21 s (12 atoms, 81 k-points, 5 steps) to 4.5 min (36 atoms, 18 k-points, 10 steps) on 16 vCPUs (AMD EPYC), summing to 8.8 min.", "r²SCAN+rVV10 single point, 7 runs: from 17 s (12 atoms, 169 k-points, cell with vacuum) to 97 s (36 atoms, 39 k-points, cell with vacuum) on 16 vCPUs (AMD EPYC), summing to 6.1 min.", "Together these used 6.2 vCPU-hours.", "These runs were for 4 cuts of its faces together."]}}